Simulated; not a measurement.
{"formula": "C18H11IN2O", "space_group": "P-1", "property": "refractive index and optical absorption", "method": {"name": "r²SCAN+rVV10 by independent particles, moved to HSE06's gap, without excitons, local fields, phonons or spin–orbit coupling", "program": "dft", "known_error": "In our tests on three crystals of molecules or rare-gas atoms the refractive index was 6 to 9% too high, partly because their relaxed cells are denser than the measured ones."}, "notes": ["Local fields, which are strong in a molecule or a molecular ion, would lower the index most along its bonds, and can halve the birefringence, though they hardly changed a carbonate's. If p, d or f levels of I form a band edge, spin–orbit coupling mixes them, which can brighten a weak or forbidden transition, though not one that parity forbids, and can shrink the spread between polarisations.", "The onsets rest on HSE06's gap, which is too narrow in such crystals, and leave out excitons, which lower a real edge and so take back much of that error, or reverse it. In our two tests, that gap lay 0.3 and 0.4 eV above the measured edge of absorption.", "The remaining notes are on the crystal's structure and ground state.", "In a crystal of molecules, the gap in r²SCAN+rVV10 was typically 35 to 45% narrower than by G₀W₀ in our tests."], "structure": {"cell": {"a": 7.082, "b": 8.26, "c": 13, "alpha": 95.95, "beta": 100.73, "gamma": 111.23}, "sites": [["C", "2i", 0.1142, 0.3762, 0.2805], ["C", "2i", 0.1337, 0.3966, 0.1763], ["C", "2i", 0.1385, 0.5162, 0.355], ["C", "2i", 0.1779, 0.5598, 0.1485], ["C", "2i", 0.2059, 0.7025, 0.2255], ["C", "2i", 0.2242, 0.8456, 0.3855], ["C", "2i", 0.2325, 0.8734, 0.4986], ["C", "2i", 0.2585, 0.0523, 0.6652], ["C", "2i", 0.2511, 0.8826, 0.2272], ["C", "2i", 0.2679, 0.2082, 0.8394], ["C", "2i", 0.2674, 0.0495, 0.5597], ["C", "2i", 0.2811, 0.2064, 0.7321], ["C", "2i", 0.2909, 0.3607, 0.9028], ["C", "2i", 0.3073, 0.2087, 0.5191], ["C", "2i", 0.3187, 0.3655, 0.6905], ["C", "2i", 0.3271, 0.5177, 0.8615], ["C", "2i", 0.333, 0.3616, 0.5834], ["C", "2i", 0.3411, 0.5206, 0.7577], ["H", "2i", 0.0785, 0.2484, 0.3036], ["H", "2i", 0.1191, 0.5078, 0.4346], ["H", "2i", 0.1115, 0.2829, 0.1186], ["H", "2i", 0.192, 0.5822, 0.0691], ["H", "2i", 0.2343, 0.9317, 0.6966], ["H", "2i", 0.2365, 0.0856, 0.8695], ["H", "2i", 0.281, 0.3611, 0.985], ["H", "2i", 0.3203, 0.2085, 0.4376], ["H", "2i", 0.3439, 0.6371, 0.9125], ["H", "2i", 0.3654, 0.4838, 0.5529], ["H", "2i", 0.3686, 0.6409, 0.7253], ["O", "2i", 0.2095, 0.747, 0.5454], ["N", "2i", 0.188, 0.68, 0.3281], ["N", "2i", 0.2609, 0.9659, 0.3217], ["I", "2i", 0.3015, -0.0013, 0.0957]], "relaxed_in": "r²SCAN+rVV10", "starting_structure": "a measured one from the Crystallography Open Database"}, "values": {"refractive_index_at_long_wavelengths": 2.01, "electronic_permittivity": 4.15, "refractive_index_at_589_nm": 2.18, "refractive_index_at_589_nm_by_polarisation": {"at 18° from a": 1.64, "at 27° from b": 2.19, "at 31° from c": 2.71}, "birefringence_at_long_wavelengths": 0.763, "birefringence_at_589_nm": 1.067, "abbe_number": 5.3, "onset_of_direct_absorption_at_1_per_μm_eV": 2.78, "onset_above_band_gap_eV": 0.03, "onset_of_direct_absorption_at_10_per_μm_eV": 2.91, "direct_absorption_at_589_nm_per_μm": 0, "efficiency_of_an_ideal_solar_cell_0.5_μm_thick_by_direct_absorption_percent": 7.3}, "ground_state": {"method": "r²SCAN+rVV10", "program": "dft", "energy_above_hull_meV_per_atom": 262, "magnetic_order": "none"}, "notes_on_the_results": {"notes": ["Every transition is moved up by 0.59 eV, which makes the least direct gap 2.78 eV, as in HSE06. The band gap in HSE06 is 2.75 eV, and without phonons nothing is absorbed between the two.", "The transition across r²SCAN+rVV10's least direct gap, at Γ, is weak: its Kane energy 2|p|²/m is 0.74 eV, as a mean over polarisations. The first transition at that point whose mean Kane energy is 1 eV or more lies 0.41 eV higher.", "Some polarisation reaches 1 per μm at 2.78 eV, and at 3.22 eV all of them do, a spread of 0.44 eV. The first polarisation lies at 28° from c and the last at 55° from a, 74° apart.", "Up to 10 eV, the mean ε₂, smoothed by 0.1 eV, has 7 peaks, of which the lowest in energy and the most prominent are 6.1 at 3.1 eV, 3.1 at 4.1 eV, 4.4 at 5.0 eV and 4.1 at 5.7 eV.", "The mean indices, the absorption, its onsets and the efficiency are from n and k averaged over the three principal polarisations, whose permittivities are the eigenvalues of the complex tensor. The electronic permittivity is the mean of those eigenvalues in the static limit, and so needn't be the mean index squared.", "Sunlight (AM1.5G) offers 3.5 mA/cm² above the band gap of 2.75 eV, of which a film 500 nm thick on a mirror, with no reflection at its front, absorbs 3.2. With only the radiative loss of a perfect absorber with that gap, a film's efficiency would be 7.3%.", "The remaining notes are on the crystal's structure and ground state.", "Its volume ends 9% smaller than in the measured structure from which it began. The calculation leaves out thermal and zero-point expansion."]}, "run_times": {"this_property": ["HSE06 single point with band energies (66 atoms, 18 k-points, bands at 7 k-points): 2.1 min on 32 vCPUs (Intel Xeon).", "r²SCAN+rVV10 single point with independent-particle optics (66 atoms, 30 k-points, 279 bands, k·p interpolation between the k-points): 1.9 min on 16 vCPUs (AMD EPYC).", "r²SCAN+rVV10 single point with independent-particle optics (66 atoms, 30 k-points, 1 k-point for the optics, 86 empty bands): 34 s on 16 vCPUs (AMD EPYC).", "Together these used 1.8 vCPU-hours."]}}